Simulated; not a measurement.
{"formula": "RbSc(SO4)2", "space_group": "P-3m1", "property": "Seebeck coefficient against doping and temperature", "of": {"carriers": "holes"}, "method": {"name": "Boltzmann equation at a constant relaxation time, on r²SCAN's bands with spin–orbit coupling", "program": "The DFT code and BoltzTraP2 26.3.1", "known_error": "In our only tests with gaps over 1 eV in r²SCAN, on three oxides and TiCoSb, whose gaps reach 2.2 eV, it fell short of all 14 measured coefficients, typically by a third."}, "notes": ["BoltzTraP2 interpolated the bands from 40 k-points that symmetry leaves distinct, and misses further points near the edges by about 2 meV.", "Each mass is that of one parabolic band with as many holes and the same conductivity or Seebeck coefficient.", "The values without an axis are for grains of all orientations side by side.", "While one sign of carrier conducts, the coefficient depends on how the relaxation time changes with energy, and not on its length. The second set of values has scattering in proportion to the density of states, which in doped crystals missed measurements by more, nearly always falling short, and sometimes had the wrong sign.", "Doping only moves the Fermi level in the static crystal's bands, which is crude at 10²¹ per cm³. Phonon drag and polarons are left out, and whether the crystal can be so doped or so heated isn't calculated.", "The remaining notes are on the crystal's structure and ground state.", "The gap in r²SCAN is typically 20 to 30% too narrow, by our tests."], "caution": "Some of these results are doubtful; see the notes after them.", "values": {"net_doping_per_cm3": [1e+18, 1e+19, 1e+20, 1e+21], "seebeck_coefficient_microvolt_per_K": {"300 K": [789, 590, 392, 194], "600 K": [838, 639, 441, 242], "900 K": [867, 669, 470, 272]}, "seebeck_coefficient_with_scattering_by_density_of_states_microvolt_per_K": {"300 K": [766, 567, 370, 176], "600 K": [826, 628, 429, 231], "900 K": [865, 667, 468, 271]}, "seebeck_coefficient_by_axis_microvolt_per_K": {"a": {"300 K": [790, 592, 394, 196], "600 K": [839, 641, 442, 243], "900 K": [869, 671, 472, 274]}, "c": {"300 K": [785, 586, 388, 188], "600 K": [833, 635, 436, 237], "900 K": [862, 663, 465, 266]}}, "conductivity_over_relaxation_time_1e18_per_ohm_m_s": {"300 K": [0.0066, 0.066, 0.66, 6.2], "600 K": [0.0045, 0.045, 0.45, 4.3], "900 K": [0.0034, 0.034, 0.33, 3.2]}, "conductivity_over_relaxation_time_by_axis_1e18_per_ohm_m_s": {"a": {"300 K": [0.0073, 0.073, 0.72, 6.8], "600 K": [0.005, 0.05, 0.5, 4.8], "900 K": [0.0038, 0.038, 0.38, 3.6]}, "c": {"300 K": [0.0053, 0.053, 0.53, 4.9], "600 K": [0.0035, 0.035, 0.34, 3.2], "900 K": [0.0025, 0.025, 0.25, 2.4]}}, "fermi_level_below_the_valence_band_top_eV": {"300 K": [-0.19, -0.13, -0.07, 0.0], "600 K": [-0.42, -0.3, -0.18, -0.06], "900 K": [-0.67, -0.49, -0.31, -0.13]}, "conductivity_mass_in_electron_masses": {"300 K": [4.3, 4.3, 4.3, 4.6], "600 K": [6.3, 6.3, 6.3, 6.6], "900 K": [8.4, 8.4, 8.4, 8.8]}, "seebeck_mass_in_electron_masses": {"300 K": [9.9, 9.8, 9.8, 9.1], "600 K": [7.2, 7.2, 7.2, 6.8], "900 K": [6.0, 6.0, 6.0, 5.8]}, "highest_power_factor_over_relaxation_time_1e10_W_per_m_K2_s": {"300 K": 23, "600 K": 25, "900 K": 24}, "doping_at_that_power_factor_per_cm3": {"300 K": 1e+21, "600 K": 1e+21, "900 K": 1e+21}, "seebeck_coefficient_at_that_power_factor_microvolt_per_K": {"300 K": 194, "600 K": 242, "900 K": 272}, "gap_of_these_bands_eV": 4.74}, "structure": {"cell": {"a": 5.261, "c": 7.979}, "sites": [["Rb", "1a", 0, 0, 0], ["Sc", "1b", 0, 0, 0.5], ["S", "2d", "1/3", "2/3", 0.2777], ["O", "2d", "1/3", "2/3", 0.0965], ["O", "6i", 0.1809, 0.8191, 0.343]], "relaxed_in": "r²SCAN", "starting_structure": "a calculated one from the Materials Cloud three-dimensional crystals database, as copied in the data set Massive Atomic Diversity"}, "ground_state": {"method": "r²SCAN", "program": "dft", "energy_above_hull_meV_per_atom": 10, "magnetic_order": "none"}, "notes_on_the_results": {"notes": ["The bands have a gap of 4.74 eV, against a gap of 4.75 eV without spin–orbit coupling.", "Within 0.3 eV of their top, the valence bands have maxima at A (one valley, shared by 2 bands), at M (3 valleys), at A (one valley, 0.04 eV lower), at Γ (one valley, shared by 2 bands, 0.24 eV lower) and further off at other points. Valleys with a barrier of under 15 meV between them count as one.", "The highest power factor is sought among the dopings of 10¹⁷ to 10²¹ per cm³ that give the coefficient the carriers' own sign, and leave the Fermi level within 0.5 eV of the gap. At 300, 600 and 900 K it is still rising at one of those limits.", "The remaining notes are on the crystal's structure and ground state.", "The crystal lies 10 meV per atom above another structure of this formula, one from OQMD in space group P-3."]}, "run_times": {"this_property": ["r²SCAN+SOC single point with band energies, 2 runs (12 atoms, 75 k-points): 9 s (bands at 31 k-points) and 12 s (bands at 45 k-points) on 16 vCPUs (AMD EPYC).", "BoltzTraP2, band interpolation and Boltzmann transport (12 atoms, 9 bands, 40 irreducible k-points): 7 s on 4 vCPUs (AMD EPYC).", "BoltzTraP2, band interpolation and search for valleys (12 atoms, 9 bands, 40 irreducible k-points): 3 s on 4 vCPUs (AMD EPYC).", "Together these used 6.3 vCPU-minutes."]}}